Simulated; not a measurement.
{"formula": "MgNbIr2", "space_group": "P4/mmm", "property": "Bader charges", "method": {"name": "r²SCAN, with Bader's analysis of the density", "program": "our DFT code", "known_error": "In our tests on over 100 crystals, our DFT code's and VASP's mean charges of an element differed by 0.01 e in the median, and by about 0.3 e at most, in perchlorates, where our DFT code's match a calculation with all the electrons."}, "notes": ["A Bader charge is not an oxidation state: in a salt it's usually smaller, and in an alloy it also counts how the atoms share the space.", "Our own script averages the atoms' charges, and gives any maximum of the density on a bond between two like atoms of a non-metal or metalloid to those atoms.", "Electrons between the atoms, as in an electride, count as an atom's unless the density has a maximum there.", "The values leave out spin–orbit coupling."], "values": {"mean_charges_e": {"Mg": 1.61, "Nb": 1.48, "Ir": -1.54}, "mean_basin_volumes_Å3": {"Mg": 5.0, "Nb": 11.8, "Ir": 22.7}}, "structure": {"cell": {"a": 3.002, "c": 6.902}, "sites": [["Mg", "1a", 0, 0, 0], ["Nb", "1b", 0, 0, 0.5], ["Ir", "2h", 0.5, 0.5, 0.2526]], "relaxed_in": "r²SCAN", "starting_structure": "a calculated one from the Alexandria database"}, "ground_state": {"method": "r²SCAN", "program": "our DFT code", "energy_above_hull_meV_per_atom": 38, "magnetic_order": "none"}, "run_times": {"this_property": ["Our DFT code, r²SCAN single point with Bader charges (4 atoms, 3,388 k-points): 20 s on 4 vCPUs (AMD EPYC)."]}}